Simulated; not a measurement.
{"material": "TiSi on GaSb(001)", "family": "semiconductors under one contact", "design": {"semiconductor": "GaSb", "face": "(001)", "contact": "TiSi"}, "name": "TiSi on GaSb(001)", "semiconductor": "GaSb", "semiconductor_face": "(001)", "contact": "TiSi", "contact_structure": "FeB type", "contact_space_group": "Pnma", "spin": "none, so any magnetic order is left out", "terminating_element": null, "segregated_element": null, "method": "Periodic cells of alternating semiconductor and contact, each with two interfaces and its own orientation of the contact, which takes the strain. The learned potential PET-MAD chose each cell's endings and arrangement. Our DFT code then relaxed all but the semiconductor's middle in r²SCAN (PAW, 480 eV). A barrier joins r²SCAN's Fermi level to the bulk's HSE06 band edges through the electrostatic potential in that middle, with spin–orbit coupling in the valence edge. It and the interface energy are means of the cell's two interfaces. The interface energy is against the bulk semiconductor and the strained contact, whose strain energy is the learned potential's, at the chemical potentials given, which are in the middle of any range that is left free, and against the pure element for any added atoms. That with no reservoir has each cell at the potentials that favour it least, of those that the two crystals allow. A relaxation has settled once its forces are under 0.12 eV/Å and the next step promises under 0.03 eV, or once they are under 0.35 eV/Å and two steps have gained under 0.03 eV.", "check_against_measurements": {"summary": "The calculated electron barriers were compared with 84 published values, for cleanly laid metals and a few silicides on 16 semiconductors, and their difference between two semiconductors under one contact was 0.42 eV off (root mean square), or 0.38 eV without two partly finished cases. Diamond, SiC, GaN and ZnO were then set aside, as their barriers had been 0.6 to 1.2 eV off in separate checks of changing the contact, and on the other eleven it was 0.30 eV off, against 0.58 eV for predicting none, with barriers that were 0.16 eV too low on average, and nearly 0.4 eV on ZnS, ZnTe and CdTe. The difference between two contacts on one III–V crystal was worse than predicting none, and so was that between two nitrides or other such compounds on Si or Ge. On Ge, counting a later comparison, six of the seven contacts that were calculated under 0.35 eV measure 0.49 to 0.60. The ordered alloys, InAs, GaSb, AlSb, AlP, BP, BAs, BeTe, CdSe, the polar faces of CdS, compound contacts on any of these but Si and Ge, hole barriers, interface energies and the effect of changing the face are unchecked.", "properties": {"electron barrier": {"bar": "missed, with an error in a change of 0.42 eV, against a bar of 0.40 and 1.50 for predicting no change, once two partly finished cases are counted", "least_change_taken_as_resolved": "0.45 eV"}}, "failed": {"a barrier's change between two contacts on one III–V crystal": "an error in a change of 0.22 eV, against a bar of 0.40 and 0.17 for predicting no change", "a barrier's change between two nitrides or other such compounds on Si or Ge": "an error in a change of 0.36 eV, against a bar of 0.40 and 0.26 for predicting no change"}}, "notes": ["every interface is clean and at 0 K; the search lets the outer 3 to 4 Å of each crystal mix, which for a reactive metal can take up most or all of the contact, as that may be only 11 Å thick", "the search is short and can miss the lowest arrangement, and the barriers have no image lowering or band bending", "the k-mesh is shifted to leave out the zone's centre, so states at a band's very edge aren't sampled; a negative barrier means that the Fermi level lies in the band, and its size is rough", "VASP supplied the band edges' small steps from the k-mesh to the true extrema, and the spin–orbit shift"], "caution": "Some of these results are doubtful; see the notes after them.", "electron_barrier_eV": 0.39, "hole_barrier_eV": 0.15, "hse06_band_gap_eV": 0.54, "interface_energy_J_per_m2": 1.16, "interface_energy_with_no_reservoir_J_per_m2": 1.79, "values_are": "means over the cells", "cells_without_a_result": 0, "barrier_standard_error_eV": 0.07, "barrier_standard_error_is": "from the difference between a cell's two interfaces", "chemical_potentials_against_the_elements_eV": {"Ga": -0.23, "Sb": -0.23, "Ti": -0.8, "Si": -0.8}, "cells": [{"contact_face": "(100)", "contact_strains_percent": [4.8, -1.0], "area_angstrom2": 112.8, "formula": "Ga50Sb55Si60Ti72", "electron_barrier_eV": 0.55, "hole_barrier_eV": -0.01, "interface_energy_J_per_m2": 1.06, "rough_electron_barriers_at_the_semiconductors_upper_and_lower_faces_from_the_field_in_its_middle_eV": [0.6, 0.49], "k_mesh": [4, 2, 1], "largest_force_eV_per_angstrom": 0.065, "relaxation_settled": true, "thickest_mixed_layer_angstrom": 0.0, "contact_atoms": 132, "contact_atoms_over_3.6_angstrom_from_the_semiconductors": 105, "structure_from_the_learned_potential": {"lattice_angstrom": [[4.336, 4.336, 0.0], [-13.008, 13.008, 0.0], [4.322, -7.966, 44.562]], "species": ["Ti", "Ti", "Ti", "Ti", "Ti", "Ti", "Si", "Si", "Si", "Si", "Si", "Si", "Si", "Si", "Si", "Si", "Si", "Si", "Ti", "Ti", "Ti", "Ti", "Ti", "Ti", "Ti", "Ti", "Ti", "Ti", "Ti", "Ti", "Sb", "Sb", "Ga", "Sb", "Sb", "Ga", "Ga", "Sb", "Sb", "Ga", "Sb", "Ga", "Ga", "Sb", "Sb", "Sb", "Sb", "Sb", "Sb", "Ga", "Ga", "Ga", "Ga", "Ga", "Ga", "Sb", "Sb", "Sb", "Sb", "Sb", "Sb", "Ga", "Ga", "Ga", "Ga", "Ga", "Ga", "Sb", "Sb", "Sb", "Sb", "Sb", "Sb", "Ga", "Ga", "Ga", "Ga", "Ga", "Ga", "Sb", "Sb", "Sb", "Sb", "Sb", "Sb", "Ga", "Ga", "Ga", "Ga", "Ga", "Ga", "Sb", "Sb", "Sb", "Sb", "Sb", "Sb", "Ga", "Ga", "Ga", "Ga", "Ga", "Ga", "Sb", "Sb", "Sb", "Sb", "Sb", "Sb", "Ga", "Ga", "Ga", "Ga", "Ga", "Ga", "Sb", "Sb", "Sb", "Sb", "Sb", "Sb", "Ga", "Ga", "Ga", "Ga", "Ga", "Sb", "Sb", "Sb", "Sb", "Sb", "Sb", "Ga", "Ga", "Ga", "Ti", "Ti", "Ti", "Ti", "Ti", "Ti", "Ti", "Ti", "Ti", "Ti", "Ti", "Ti", "Si", "Si", "Si", "Si", "Si", "Si", "Si", "Si", "Si", "Si", "Si", "Si", "Ti", "Ti", "Ti", "Ti", "Ti", "Ti", "Ti", "Ti", "Ti", "Ti", "Ti", "Ti", "Si", "Si", "Si", "Si", "Si", "Si", "Si", "Si", "Si", "Si", "Si", "Si", "Ti", "Ti", "Ti", "Ti", "Ti", "Ti", "Ti", "Ti", "Ti", "Ti", "Ti", "Ti", "Si", "Si", "Si", "Si", "Si", "Si", "Si", "Si", "Si", "Si", "Si", "Si", "Ti", "Ti", "Ti", "Ti", "Ti", "Ti", "Ti", "Ti", "Ti", "Ti", "Ti", "Ti", "Si", "Si", "Si", "Si", "Si", "Si", "Si", "Si", "Si", "Si", "Si", "Si", "Ti", "Ti", "Ti", "Ti", "Ti", "Ti"], "cartesian_positions_angstrom": [[-7.47, 9.214, -17.606], [-3.838, 8.504, -17.61], [-0.955, 2.74, -17.589], [-0.239, 7.798, -17.602], [-6.77, 14.26, -17.573], [-10.354, 15.006, -17.556], [-0.588, 5.359, -16.762], [-3.456, 11.094, -16.768], [-4.165, 6.078, -16.747], [3.075, 4.623, -16.711], [-7.112, 11.823, -16.703], [-10.651, 12.565, -16.676], [-9.126, 10.689, -16.188], [-5.479, 9.998, -16.17], [-8.361, 15.783, -16.143], [-1.856, 9.3, -16.173], [-2.604, 4.272, -16.165], [1.013, 3.551, -16.147], [1.378, 6.188, -15.44], [-5.106, 12.584, -15.398], [-5.814, 7.578, -15.384], [0.76, 1.086, -15.302], [-2.192, 6.877, -15.325], [-8.691, 13.303, -15.136], [-7.31, 10.319, -14.481], [-3.629, 9.701, -14.464], [2.859, 3.161, -14.416], [-0.778, 4.047, -14.424], [-10.865, 11.133, -14.399], [-4.373, 4.744, -14.419], [-1.269, 1.371, -13.318], [-7.686, 7.824, -13.228], [-6.457, 12.839, -13.125], [-4.215, 7.307, -13.088], [-0.169, 6.59, -13.045], [-10.788, 13.551, -12.988], [-2.489, 5.152, -12.577], [-8.786, 11.369, -12.538], [-8.474, 15.03, -12.532], [-1.916, 8.925, -12.509], [0.926, 2.989, -12.458], [1.773, 6.346, -11.048], [-10.782, 10.814, -10.732], [-6.322, 12.635, -10.13], [-6.424, 8.016, -10.079], [-10.869, 13.322, -10.041], [-2.221, 4.404, -9.995], [-2.167, 9.417, -9.872], [2.09, 4.064, -9.83], [-8.585, 12.985, -8.596], [-8.532, 8.58, -8.494], [-4.385, 8.688, -8.473], [-4.351, 4.456, -8.435], [-12.997, 13.045, -8.421], [-0.052, 4.362, -8.38], [-8.654, 10.814, -6.982], [-8.636, 15.146, -6.944], [-4.29, 6.565, -6.863], [-4.364, 10.82, -6.877], [-0.035, 2.188, -6.864], [-0.029, 6.575, -6.921], [-2.168, 10.84, -5.366], [-6.504, 10.84, -5.366], [-2.168, 2.168, -5.366], [-2.168, 6.504, -5.366], [-10.84, 10.84, -5.366], [2.168, 2.168, -5.366], [-6.504, 8.672, -3.833], [-6.504, 13.008, -3.833], [-2.168, 4.336, -3.833], [-2.168, 8.672, -3.833], [-10.84, 13.008, -3.833], [2.168, 4.336, -3.833], [-4.336, 4.336, -2.3], [-4.336, 8.672, -2.3], [0.0, 0.0, -2.3], [0.0, 4.336, -2.3], [-8.672, 8.672, -2.3], [-8.672, 13.008, -2.3], [-4.336, 6.504, -0.766], [-4.336, 10.84, -0.766], [0.0, 2.168, -0.766], [0.0, 6.504, -0.766], [-8.672, 10.84, -0.766], [-8.672, 15.176, -0.766], [-2.168, 2.168, 0.766], [-2.168, 6.504, 0.766], [-10.84, 10.84, 0.766], [2.168, 2.168, 0.766], [-6.504, 6.504, 0.766], [-6.504, 10.84, 0.766], [-2.168, 4.336, 2.3], [-2.168, 8.672, 2.3], [-10.84, 13.008, 2.3], [2.168, 4.336, 2.3], [-6.504, 8.672, 2.3], [-6.504, 13.008, 2.3], [0.0, 0.0, 3.833], [0.0, 4.336, 3.833], [-8.672, 8.672, 3.833], [-8.672, 13.008, 3.833], [-4.336, 4.336, 3.833], [-4.336, 8.672, 3.833], [0.0, 2.168, 5.366], [0.0, 6.504, 5.366], [-8.672, 10.84, 5.366], [-8.672, 15.176, 5.366], [-4.336, 6.504, 5.366], [-4.336, 10.84, 5.366], [-10.838, 10.933, 6.864], [2.147, 2.212, 6.978], [-6.473, 6.441, 6.938], [-6.489, 10.777, 6.831], [-2.182, 2.067, 6.928], [-2.19, 6.526, 6.95], [-6.42, 12.974, 8.26], [-11.234, 13.009, 8.425], [-6.297, 8.68, 8.415], [-2.378, 4.279, 8.414], [-2.185, 8.673, 8.578], [2.342, 4.376, 8.654], [-8.815, 12.987, 9.31], [-0.099, 4.38, 9.659], [-8.533, 8.695, 9.742], [-0.057, 8.562, 10.246], [-4.281, 8.973, 10.269], [-9.024, 10.967, 11.068], [0.538, 2.076, 11.122], [-8.645, 14.759, 11.262], [-0.472, 5.954, 11.825], [-4.242, 6.618, 11.826], [-3.635, 11.666, 11.921], [2.73, 5.06, 11.977], [-6.908, 12.46, 12.12], [-10.874, 13.112, 12.134], [-3.934, 9.147, 12.987], [-0.202, 8.474, 12.996], [-6.676, 15.008, 13.089], [-0.912, 3.419, 13.087], [2.57, 2.672, 13.097], [-7.481, 9.932, 13.112], [-2.406, 6.3, 13.926], [-8.946, 12.851, 13.987], [-6.064, 7.037, 13.958], [0.389, 0.603, 14.023], [1.19, 5.597, 14.041], [-5.342, 12.082, 14.088], [-2.037, 8.926, 14.692], [-2.747, 3.888, 14.759], [-5.638, 9.629, 14.792], [-8.536, 15.47, 14.812], [-9.244, 10.382, 14.855], [0.854, 3.173, 14.866], [-4.055, 7.817, 15.338], [-0.452, 7.132, 15.353], [-10.573, 14.344, 15.387], [-6.97, 13.64, 15.404], [-1.179, 2.078, 15.412], [-7.667, 8.551, 15.411], [-4.401, 5.38, 16.201], [-3.655, 10.419, 16.218], [-10.896, 11.903, 16.255], [-0.792, 4.684, 16.238], [-7.269, 11.167, 16.254], [2.845, 3.948, 16.258], [-8.732, 14.061, 17.226], [-5.11, 13.331, 17.232], [0.668, 1.768, 17.232], [-2.224, 7.556, 17.18], [1.373, 6.838, 17.209], [-5.812, 8.265, 17.204], [-9.115, 11.456, 18.071], [-5.491, 10.722, 18.059], [-8.395, 16.515, 18.08], [-2.629, 4.954, 18.046], [0.988, 4.234, 18.065], [-1.886, 10.0, 18.042], [-10.703, 13.265, 18.661], [-7.086, 12.538, 18.654], [3.016, 5.321, 18.652], [-4.194, 6.755, 18.632], [-0.599, 6.042, 18.641], [-3.463, 11.81, 18.637], [-6.755, 14.993, 19.501], [-7.473, 9.93, 19.493], [2.627, 2.715, 19.499], [-0.264, 8.489, 19.489], [-0.994, 3.439, 19.494], [-3.861, 9.205, 19.488], [-8.922, 12.829, 20.474], [-5.302, 12.102, 20.466], [0.46, 0.547, 20.473], [-2.432, 6.323, 20.465], [1.175, 5.606, 20.469], [-6.03, 7.041, 20.461], [-9.244, 10.371, 21.311], [-5.632, 9.649, 21.309], [-8.534, 15.434, 21.312], [-2.764, 3.872, 21.311], [0.849, 3.15, 21.309], [-2.03, 8.928, 21.311], [-10.563, 14.35, 21.898], [-6.938, 13.622, 21.9], [-1.18, 2.065, 21.9], [-4.059, 7.841, 21.902], [-0.457, 7.12, 21.903], [-7.66, 8.562, 21.9], [-10.884, 11.888, 22.735], [-7.263, 11.163, 22.743], [2.83, 3.941, 22.736], [-4.394, 5.386, 22.747], [-0.787, 4.663, 22.743], [-3.657, 10.443, 22.747], [-8.716, 14.06, 23.71], [-5.095, 13.334, 23.718], [0.666, 1.775, 23.709], [-2.226, 7.556, 23.728], [1.381, 6.83, 23.719], [-5.824, 8.279, 23.726], [-9.105, 11.457, 24.559], [-5.488, 10.733, 24.575], [-8.392, 16.521, 24.547], [-2.626, 4.948, 24.57], [0.991, 4.228, 24.564], [-1.889, 10.011, 24.575], [-10.696, 13.268, 25.13], [-7.077, 12.546, 25.143], [3.027, 5.315, 25.14], [-4.201, 6.762, 25.166], [-0.599, 6.036, 25.156], [-3.46, 11.822, 25.163], [-6.761, 15.006, 25.976], [-7.466, 9.941, 26.001], [2.645, 2.711, 25.976], [-0.266, 8.492, 26.011], [-1.0, 3.432, 25.999], [-3.848, 9.213, 26.024]]}, "structure_relaxed_in_r2scan": {"lattice_angstrom": [[4.336, 4.336, 0.0], [-13.008, 13.008, 0.0], [4.31, -7.982, 44.472]], "species": ["Ti", "Ti", "Ti", "Ti", "Ti", "Ti", "Si", "Si", "Si", "Si", "Si", "Si", "Si", "Si", "Si", "Si", "Si", "Si", "Ti", "Ti", "Ti", "Ti", "Ti", "Ti", "Ti", "Ti", "Ti", "Ti", "Ti", "Ti", "Sb", "Sb", "Ga", "Sb", "Sb", "Ga", "Ga", "Sb", "Sb", "Ga", "Sb", "Ga", "Ga", "Sb", "Sb", "Sb", "Sb", "Sb", "Sb", "Ga", "Ga", "Ga", "Ga", "Ga", "Ga", "Sb", "Sb", "Sb", "Sb", "Sb", "Sb", "Ga", "Ga", "Ga", "Ga", "Ga", "Ga", "Sb", "Sb", "Sb", "Sb", "Sb", "Sb", "Ga", "Ga", "Ga", "Ga", "Ga", "Ga", "Sb", "Sb", "Sb", "Sb", "Sb", "Sb", "Ga", "Ga", "Ga", "Ga", "Ga", "Ga", "Sb", "Sb", "Sb", "Sb", "Sb", "Sb", "Ga", "Ga", "Ga", "Ga", "Ga", "Ga", "Sb", "Sb", "Sb", "Sb", "Sb", "Sb", "Ga", "Ga", "Ga", "Ga", "Ga", "Ga", "Sb", "Sb", "Sb", "Sb", "Sb", "Sb", "Ga", "Ga", "Ga", "Ga", "Ga", "Sb", "Sb", "Sb", "Sb", "Sb", "Sb", "Ga", "Ga", "Ga", "Ti", "Ti", "Ti", "Ti", "Ti", "Ti", "Ti", "Ti", "Ti", "Ti", "Ti", "Ti", "Si", "Si", "Si", "Si", "Si", "Si", "Si", "Si", "Si", "Si", "Si", "Si", "Ti", "Ti", "Ti", "Ti", "Ti", "Ti", "Ti", "Ti", "Ti", "Ti", "Ti", "Ti", "Si", "Si", "Si", "Si", "Si", "Si", "Si", "Si", "Si", "Si", "Si", "Si", "Ti", "Ti", "Ti", "Ti", "Ti", "Ti", "Ti", "Ti", "Ti", "Ti", "Ti", "Ti", "Si", "Si", "Si", "Si", "Si", "Si", "Si", "Si", "Si", "Si", "Si", "Si", "Ti", "Ti", "Ti", "Ti", "Ti", "Ti", "Ti", "Ti", "Ti", "Ti", "Ti", "Ti", "Si", "Si", "Si", "Si", "Si", "Si", "Si", "Si", "Si", "Si", "Si", "Si", "Ti", "Ti", "Ti", "Ti", "Ti", "Ti"], "cartesian_positions_angstrom": [[-7.459, 9.226, -17.579], [-3.854, 8.517, -17.575], [-0.975, 2.76, -17.554], [-0.238, 7.804, -17.569], [-6.757, 14.275, -17.546], [-10.369, 15.013, -17.535], [-0.589, 5.36, -16.755], [-3.457, 11.099, -16.777], [-4.17, 6.081, -16.759], [3.072, 4.625, -16.743], [-7.083, 11.822, -16.709], [-10.641, 12.564, -16.689], [-9.112, 10.722, -16.207], [-5.474, 10.02, -16.159], [-8.36, 15.819, -16.172], [-1.854, 9.326, -16.192], [-2.611, 4.304, -16.148], [1.01, 3.588, -16.164], [1.397, 6.22, -15.456], [-5.076, 12.638, -15.416], [-5.814, 7.598, -15.381], [0.752, 1.122, -15.354], [-2.195, 6.923, -15.35], [-8.681, 13.339, -15.193], [-7.324, 10.288, -14.484], [-3.606, 9.734, -14.453], [2.854, 3.139, -14.447], [-0.777, 4.014, -14.406], [-10.874, 11.096, -14.43], [-4.407, 4.756, -14.402], [-1.274, 1.321, -13.327], [-7.7, 7.839, -13.213], [-6.491, 12.83, -13.152], [-4.185, 7.311, -13.123], [-0.165, 6.602, -13.053], [-10.783, 13.507, -13.049], [-2.485, 5.174, -12.597], [-8.818, 11.344, -12.56], [-8.477, 15.015, -12.547], [-1.931, 8.948, -12.5], [0.939, 2.919, -12.47], [1.758, 6.297, -11.012], [-10.774, 10.8, -10.679], [-6.336, 12.613, -10.119], [-6.431, 7.948, -10.074], [-10.866, 13.306, -10.019], [-2.218, 4.378, -10.015], [-2.177, 9.373, -9.857], [2.119, 4.01, -9.795], [-8.589, 12.98, -8.563], [-8.534, 8.557, -8.486], [-4.397, 8.668, -8.467], [-4.346, 4.435, -8.425], [-12.986, 13.066, -8.385], [-0.052, 4.354, -8.377], [-8.652, 10.796, -6.975], [-8.634, 15.148, -6.941], [-4.289, 6.553, -6.86], [-4.367, 10.806, -6.872], [-0.038, 2.198, -6.851], [-0.029, 6.567, -6.918], [-2.168, 10.84, -5.366], [-6.504, 10.84, -5.366], [-2.168, 2.168, -5.366], [-2.168, 6.504, -5.366], [-10.84, 10.84, -5.366], [2.168, 2.168, -5.366], [-6.504, 8.672, -3.833], [-6.504, 13.008, -3.833], [-2.168, 4.336, -3.833], [-2.168, 8.672, -3.833], [-10.84, 13.008, -3.833], [2.168, 4.336, -3.833], [-4.336, 4.336, -2.3], [-4.336, 8.672, -2.3], [0.0, 0.0, -2.3], [0.0, 4.336, -2.3], [-8.672, 8.672, -2.3], [-8.672, 13.008, -2.3], [-4.336, 6.504, -0.766], [-4.336, 10.84, -0.766], [0.0, 2.168, -0.766], [0.0, 6.504, -0.766], [-8.672, 10.84, -0.766], [-8.672, 15.176, -0.766], [-2.168, 2.168, 0.766], [-2.168, 6.504, 0.766], [-10.84, 10.84, 0.766], [2.168, 2.168, 0.766], [-6.504, 6.504, 0.766], [-6.504, 10.84, 0.766], [-2.168, 4.336, 2.3], [-2.168, 8.672, 2.3], [-10.84, 13.008, 2.3], [2.168, 4.336, 2.3], [-6.504, 8.672, 2.3], [-6.504, 13.008, 2.3], [0.0, 0.0, 3.833], [0.0, 4.336, 3.833], [-8.672, 8.672, 3.833], [-8.672, 13.008, 3.833], [-4.336, 4.336, 3.833], [-4.336, 8.672, 3.833], [0.0, 2.168, 5.366], [0.0, 6.504, 5.366], [-8.672, 10.84, 5.366], [-8.672, 15.176, 5.366], [-4.336, 6.504, 5.366], [-4.336, 10.84, 5.366], [-10.834, 10.934, 6.853], [2.148, 2.217, 6.961], [-6.479, 6.451, 6.932], [-6.479, 10.786, 6.84], [-2.182, 2.077, 6.928], [-2.183, 6.534, 6.948], [-6.408, 12.998, 8.286], [-11.249, 13.018, 8.408], [-6.278, 8.683, 8.421], [-2.364, 4.289, 8.428], [-2.177, 8.681, 8.583], [2.367, 4.373, 8.65], [-8.823, 13.002, 9.302], [-0.074, 4.377, 9.66], [-8.495, 8.702, 9.768], [-0.046, 8.582, 10.23], [-4.282, 8.936, 10.261], [-9.029, 11.027, 11.107], [0.542, 2.085, 11.204], [-8.65, 14.735, 11.277], [-0.439, 5.926, 11.863], [-4.259, 6.593, 11.803], [-3.681, 11.648, 11.934], [2.694, 5.067, 11.974], [-6.87, 12.496, 12.123], [-10.869, 13.113, 12.156], [-3.925, 9.121, 12.992], [-0.199, 8.44, 13.006], [-6.689, 15.002, 13.13], [-0.912, 3.431, 13.118], [2.586, 2.696, 13.142], [-7.504, 9.909, 13.124], [-2.427, 6.296, 13.966], [-8.948, 12.832, 14.056], [-6.079, 7.04, 13.986], [0.358, 0.594, 14.082], [1.175, 5.572, 14.11], [-5.347, 12.073, 14.151], [-2.034, 8.928, 14.717], [-2.753, 3.876, 14.802], [-5.636, 9.616, 14.81], [-8.533, 15.451, 14.86], [-9.253, 10.356, 14.899], [0.848, 3.155, 14.908], [-4.055, 7.822, 15.381], [-0.462, 7.136, 15.398], [-10.58, 14.344, 15.416], [-6.976, 13.64, 15.452], [-1.192, 2.089, 15.461], [-7.666, 8.565, 15.454], [-4.394, 5.386, 16.21], [-3.646, 10.428, 16.223], [-10.886, 11.907, 16.258], [-0.787, 4.689, 16.245], [-7.251, 11.165, 16.257], [2.844, 3.951, 16.265], [-8.734, 14.071, 17.272], [-5.113, 13.338, 17.273], [0.675, 1.779, 17.276], [-2.224, 7.564, 17.227], [1.374, 6.852, 17.26], [-5.814, 8.273, 17.244], [-9.115, 11.459, 18.076], [-5.493, 10.726, 18.07], [-8.398, 16.519, 18.086], [-2.628, 4.962, 18.058], [0.985, 4.242, 18.076], [-1.889, 10.008, 18.054], [-10.708, 13.259, 18.67], [-7.092, 12.532, 18.662], [3.013, 5.316, 18.659], [-4.201, 6.751, 18.645], [-0.602, 6.039, 18.654], [-3.469, 11.805, 18.647], [-6.765, 14.99, 19.476], [-7.482, 9.926, 19.468], [2.618, 2.712, 19.475], [-0.273, 8.488, 19.461], [-1.0, 3.435, 19.468], [-3.873, 9.2, 19.463], [-8.934, 12.818, 20.486], [-5.314, 12.091, 20.48], [0.45, 0.54, 20.485], [-2.442, 6.318, 20.477], [1.17, 5.598, 20.481], [-6.044, 7.034, 20.476], [-9.251, 10.364, 21.29], [-5.64, 9.64, 21.29], [-8.537, 15.426, 21.289], [-2.767, 3.867, 21.287], [0.848, 3.144, 21.29], [-2.036, 8.921, 21.289], [-10.567, 14.354, 21.874], [-6.945, 13.627, 21.876], [-1.182, 2.071, 21.875], [-4.063, 7.847, 21.881], [-0.458, 7.128, 21.877], [-7.668, 8.567, 21.879], [-10.882, 11.898, 22.679], [-7.265, 11.174, 22.686], [2.836, 3.951, 22.679], [-4.389, 5.396, 22.69], [-0.782, 4.676, 22.681], [-3.658, 10.453, 22.692], [-8.717, 14.067, 23.691], [-5.102, 13.343, 23.698], [0.672, 1.782, 23.689], [-2.22, 7.563, 23.706], [1.386, 6.839, 23.698], [-5.828, 8.284, 23.707], [-9.114, 11.463, 24.504], [-5.5, 10.74, 24.52], [-8.394, 16.525, 24.492], [-2.623, 4.959, 24.51], [0.987, 4.236, 24.501], [-1.892, 10.02, 24.516], [-10.704, 13.261, 25.08], [-7.09, 12.54, 25.087], [3.021, 5.31, 25.077], [-4.205, 6.753, 25.108], [-0.597, 6.029, 25.095], [-3.477, 11.815, 25.104], [-6.773, 14.993, 25.891], [-7.487, 9.93, 25.905], [2.631, 2.712, 25.878], [-0.268, 8.485, 25.911], [-1.004, 3.42, 25.893], [-3.86, 9.207, 25.922]]}}, {"contact_face": "(100)", "contact_strains_percent": [5.7, -1.8], "area_angstrom2": 112.8, "formula": "Ga50Sb55Si48Ti60", "electron_barrier_eV": 0.41, "hole_barrier_eV": 0.13, "interface_energy_J_per_m2": 1.04, "k_mesh": [4, 2, 1], "largest_force_eV_per_angstrom": 0.089, "relaxation_settled": true, "thickest_mixed_layer_angstrom": 0.0, "contact_atoms": 108, "contact_atoms_over_3.6_angstrom_from_the_semiconductors": 83, "structure_from_the_learned_potential": {"lattice_angstrom": [[8.672, 0.0, 0.0], [0.0, 13.008, 0.0], [-4.239, 3.544, 41.387]], "species": ["Ti", "Ti", "Ti", "Ti", "Ti", "Ti", "Si", "Si", "Si", "Si", "Si", "Si", "Si", "Si", "Si", "Si", "Si", "Si", "Ti", "Ti", "Ti", "Ti", "Ti", "Ti", "Ti", "Ti", "Ti", "Ti", "Ti", "Ti", "Sb", "Sb", "Sb", "Sb", "Sb", "Sb", "Ga", "Ga", "Ga", "Ga", "Ga", "Ga", "Ga", "Sb", "Sb", "Sb", "Sb", "Sb", "Sb", "Ga", "Ga", "Ga", "Ga", "Ga", "Ga", "Sb", "Sb", "Sb", "Sb", "Sb", "Sb", "Ga", "Ga", "Ga", "Ga", "Ga", "Ga", "Sb", "Sb", "Sb", "Sb", "Sb", "Sb", "Ga", "Ga", "Ga", "Ga", "Ga", "Ga", "Sb", "Sb", "Sb", "Sb", "Sb", "Sb", "Ga", "Ga", "Ga", "Ga", "Ga", "Ga", "Sb", "Sb", "Sb", "Sb", "Sb", "Sb", "Ga", "Ga", "Ga", "Ga", "Ga", "Ga", "Sb", "Sb", "Sb", "Sb", "Sb", "Sb", "Ga", "Ga", "Ga", "Ga", "Ga", "Ga", "Sb", "Sb", "Sb", "Sb", "Sb", "Sb", "Ga", "Ga", "Ga", "Ga", "Ga", "Ga", "Sb", "Ga", "Sb", "Sb", "Sb", "Sb", "Sb", "Sb", "Ti", "Ti", "Ti", "Ti", "Ti", "Ti", "Ti", "Ti", "Ti", "Ti", "Ti", "Ti", "Si", "Si", "Si", "Si", "Si", "Si", "Si", "Si", "Si", "Si", "Si", "Si", "Ti", "Ti", "Ti", "Ti", "Ti", "Ti", "Ti", "Ti", "Ti", "Ti", "Ti", "Ti", "Si", "Si", "Si", "Si", "Si", "Si", "Si", "Si", "Si", "Si", "Si", "Si", "Ti", "Ti", "Ti", "Ti", "Ti", "Ti", "Ti", "Ti", "Ti", "Ti", "Ti", "Ti", "Si", "Si", "Si", "Si", "Si", "Si", "Si", "Si", "Si", "Si", "Si", "Si", "Ti", "Ti", "Ti", "Ti", "Ti", "Ti"], "cartesian_positions_angstrom": [[7.166, 2.146, -17.594], [7.175, 8.646, -17.585], [1.383, 6.478, -17.589], [4.276, 4.312, -17.589], [1.39, 12.976, -17.579], [4.268, 10.819, -17.569], [5.771, 6.535, -16.777], [2.879, 2.214, -16.769], [0.028, 4.338, -16.766], [5.78, 0.022, -16.757], [0.028, 10.864, -16.736], [2.883, 8.718, -16.735], [3.483, 6.4, -16.132], [0.616, 2.052, -16.127], [6.402, 10.737, -16.109], [3.493, 12.912, -16.094], [0.612, 8.57, -16.091], [6.41, 4.26, -16.086], [5.027, 2.186, -15.505], [7.962, 6.431, -15.497], [7.954, 12.969, -15.436], [5.028, 8.633, -15.435], [2.151, 4.29, -15.336], [2.155, 10.799, -15.307], [4.976, 5.499, -14.35], [7.962, 3.168, -14.341], [2.153, 1.142, -14.331], [5.008, 11.88, -14.327], [2.131, 7.522, -14.327], [7.938, 9.795, -14.308], [6.371, 1.063, -13.449], [6.616, 7.574, -13.44], [0.501, 5.448, -13.218], [3.842, 3.213, -13.211], [3.761, 9.64, -13.19], [0.571, 12.029, -13.188], [1.104, 9.15, -12.423], [3.221, 12.564, -12.407], [1.195, 2.696, -12.183], [3.144, 6.03, -12.161], [6.493, 10.827, -12.027], [7.443, 2.179, -11.293], [5.56, 6.501, -11.254], [2.168, 4.35, -10.155], [6.74, 12.871, -10.055], [6.273, 8.818, -10.035], [6.506, 4.334, -10.036], [1.978, 9.392, -9.848], [2.369, 12.299, -9.831], [4.302, 4.182, -8.539], [0.033, 4.488, -8.537], [8.46, 8.781, -8.447], [4.562, 12.907, -8.445], [0.108, 12.98, -8.417], [4.229, 8.706, -8.408], [4.342, 2.089, -6.924], [4.296, 6.437, -6.982], [4.362, 10.818, -6.825], [0.04, 2.236, -6.981], [-0.005, 6.588, -6.926], [-0.025, 10.87, -6.827], [6.504, 10.84, -5.366], [6.504, 2.168, -5.366], [6.504, 6.504, -5.366], [2.168, 10.84, -5.366], [2.168, 2.168, -5.366], [2.168, 6.504, -5.366], [6.504, 13.008, -3.833], [6.504, 4.336, -3.833], [6.504, 8.672, -3.833], [2.168, 13.008, -3.833], [2.168, 4.336, -3.833], [2.168, 8.672, -3.833], [0.0, 8.672, -2.3], [0.0, 0.0, -2.3], [0.0, 4.336, -2.3], [4.336, 8.672, -2.3], [4.336, 0.0, -2.3], [4.336, 4.336, -2.3], [0.0, 10.84, -0.766], [0.0, 2.168, -0.766], [0.0, 6.504, -0.766], [4.336, 10.84, -0.766], [4.336, 2.168, -0.766], [4.336, 6.504, -0.766], [2.168, 6.504, 0.766], [2.168, 10.84, 0.766], [2.168, 2.168, 0.766], [6.504, 6.504, 0.766], [6.504, 10.84, 0.766], [6.504, 2.168, 0.766], [2.168, 8.672, 2.3], [2.168, 13.008, 2.3], [2.168, 4.336, 2.3], [6.504, 8.672, 2.3], [6.504, 13.008, 2.3], [6.504, 4.336, 2.3], [4.336, 4.336, 3.833], [4.336, 8.672, 3.833], [4.336, 0.0, 3.833], [0.0, 4.336, 3.833], [0.0, 8.672, 3.833], [0.0, 0.0, 3.833], [4.336, 6.504, 5.366], [4.336, 10.84, 5.366], [4.336, 2.168, 5.366], [0.0, 6.504, 5.366], [0.0, 10.84, 5.366], [0.0, 2.168, 5.366], [6.555, 2.179, 6.924], [6.458, 6.592, 6.876], [6.525, 10.729, 6.931], [2.148, 2.199, 6.994], [2.182, 6.538, 6.908], [2.158, 10.787, 6.851], [6.92, 12.939, 8.378], [6.617, 4.439, 8.388], [2.002, 8.692, 8.476], [6.154, 8.646, 8.558], [2.106, 12.856, 8.464], [2.084, 4.452, 8.544], [4.541, 0.005, 9.399], [4.394, 4.564, 9.786], [8.402, 7.978, 9.837], [8.63, 5.344, 10.008], [3.936, 9.169, 10.32], [2.164, 11.407, 10.876], [4.824, 2.19, 10.912], [7.804, 12.799, 10.999], [8.09, 9.92, 11.848], [2.092, 1.45, 11.888], [5.095, 12.087, 11.924], [8.03, 3.517, 11.969], [5.163, 5.824, 11.984], [2.254, 7.67, 12.032], [3.567, 9.985, 12.938], [6.536, 1.366, 13.002], [0.776, 12.192, 13.035], [6.576, 7.891, 13.088], [3.71, 3.535, 13.089], [0.71, 5.68, 13.095], [6.599, 11.036, 14.012], [3.667, 0.264, 14.061], [0.795, 8.914, 14.103], [6.57, 4.6, 14.106], [0.83, 2.463, 14.109], [3.699, 6.73, 14.164], [5.013, 8.874, 14.772], [7.918, 0.172, 14.777], [2.151, 11.022, 14.786], [2.161, 4.538, 14.817], [5.045, 2.34, 14.817], [7.918, 6.696, 14.841], [4.443, 11.169, 15.387], [7.333, 2.485, 15.426], [1.535, 0.319, 15.427], [7.311, 8.997, 15.439], [1.532, 6.826, 15.467], [4.444, 4.641, 15.478], [0.026, 11.103, 16.249], [5.813, 0.254, 16.249], [2.921, 2.425, 16.271], [2.92, 8.944, 16.27], [0.034, 4.596, 16.277], [5.807, 6.78, 16.278], [0.027, 1.344, 17.268], [0.019, 7.858, 17.284], [5.824, 3.498, 17.284], [2.926, 12.18, 17.254], [5.797, 10.027, 17.257], [2.917, 5.681, 17.289], [7.331, 12.254, 18.095], [7.332, 5.748, 18.111], [4.443, 1.405, 18.102], [1.545, 10.092, 18.101], [4.437, 7.924, 18.11], [1.554, 3.576, 18.111], [7.939, 3.429, 18.703], [7.924, 9.944, 18.692], [5.044, 5.599, 18.7], [2.151, 1.257, 18.693], [5.039, 12.104, 18.692], [2.148, 7.774, 18.699], [6.56, 1.322, 19.536], [6.557, 7.832, 19.536], [3.67, 3.486, 19.541], [0.775, 12.167, 19.537], [3.662, 10.003, 19.536], [0.779, 5.66, 19.541], [0.782, 2.405, 20.535], [0.773, 8.919, 20.528], [6.561, 4.573, 20.534], [3.667, 0.239, 20.532], [6.557, 11.086, 20.53], [3.668, 6.743, 20.531], [7.933, 0.183, 21.374], [7.935, 6.685, 21.369], [5.045, 2.342, 21.376], [2.148, 11.021, 21.378], [5.041, 8.854, 21.368], [2.153, 4.512, 21.379], [7.336, 2.495, 21.969], [7.332, 9.002, 21.961], [4.443, 4.659, 21.963], [1.55, 0.331, 21.973], [4.441, 11.17, 21.961], [1.552, 6.837, 21.96], [5.813, 0.258, 22.803], [5.812, 6.762, 22.778], [2.929, 2.425, 22.805], [0.016, 11.115, 22.795], [2.925, 8.931, 22.798], [0.026, 4.6, 22.798]]}, "structure_relaxed_in_r2scan": {"lattice_angstrom": [[8.672, 0.0, 0.0], [0.0, 13.008, 0.0], [-4.243, 3.544, 41.334]], "species": ["Ti", "Ti", "Ti", "Ti", "Ti", "Ti", "Si", "Si", "Si", "Si", "Si", "Si", "Si", "Si", "Si", "Si", "Si", "Si", "Ti", "Ti", "Ti", "Ti", "Ti", "Ti", "Ti", "Ti", "Ti", "Ti", "Ti", "Ti", "Sb", "Sb", "Sb", "Sb", "Sb", "Sb", "Ga", "Ga", "Ga", "Ga", "Ga", "Ga", "Ga", "Sb", "Sb", "Sb", "Sb", "Sb", "Sb", "Ga", "Ga", "Ga", "Ga", "Ga", "Ga", "Sb", "Sb", "Sb", "Sb", "Sb", "Sb", "Ga", "Ga", "Ga", "Ga", "Ga", "Ga", "Sb", "Sb", "Sb", "Sb", "Sb", "Sb", "Ga", "Ga", "Ga", "Ga", "Ga", "Ga", "Sb", "Sb", "Sb", "Sb", "Sb", "Sb", "Ga", "Ga", "Ga", "Ga", "Ga", "Ga", "Sb", "Sb", "Sb", "Sb", "Sb", "Sb", "Ga", "Ga", "Ga", "Ga", "Ga", "Ga", "Sb", "Sb", "Sb", "Sb", "Sb", "Sb", "Ga", "Ga", "Ga", "Ga", "Ga", "Ga", "Sb", "Sb", "Sb", "Sb", "Sb", "Sb", "Ga", "Ga", "Ga", "Ga", "Ga", "Ga", "Sb", "Ga", "Sb", "Sb", "Sb", "Sb", "Sb", "Sb", "Ti", "Ti", "Ti", "Ti", "Ti", "Ti", "Ti", "Ti", "Ti", "Ti", "Ti", "Ti", "Si", "Si", "Si", "Si", "Si", "Si", "Si", "Si", "Si", "Si", "Si", "Si", "Ti", "Ti", "Ti", "Ti", "Ti", "Ti", "Ti", "Ti", "Ti", "Ti", "Ti", "Ti", "Si", "Si", "Si", "Si", "Si", "Si", "Si", "Si", "Si", "Si", "Si", "Si", "Ti", "Ti", "Ti", "Ti", "Ti", "Ti", "Ti", "Ti", "Ti", "Ti", "Ti", "Ti", "Si", "Si", "Si", "Si", "Si", "Si", "Si", "Si", "Si", "Si", "Si", "Si", "Ti", "Ti", "Ti", "Ti", "Ti", "Ti"], "cartesian_positions_angstrom": [[7.163, 2.154, -17.575], [7.168, 8.643, -17.566], [1.374, 6.475, -17.573], [4.269, 4.308, -17.57], [1.375, 12.975, -17.564], [4.267, 10.812, -17.561], [5.766, 6.528, -16.788], [2.875, 2.214, -16.779], [0.021, 4.335, -16.77], [5.777, 0.018, -16.772], [0.022, 10.863, -16.743], [2.884, 8.716, -16.744], [3.484, 6.398, -16.148], [0.622, 2.054, -16.144], [6.404, 10.739, -16.124], [3.495, 12.916, -16.12], [0.617, 8.574, -16.112], [6.408, 4.264, -16.095], [5.027, 2.177, -15.518], [7.971, 6.441, -15.516], [7.955, 12.991, -15.439], [5.048, 8.618, -15.433], [2.148, 4.289, -15.32], [2.166, 10.802, -15.298], [4.968, 5.517, -14.33], [7.966, 3.168, -14.345], [2.16, 1.143, -14.343], [5.002, 11.882, -14.344], [2.122, 7.518, -14.344], [7.939, 9.806, -14.326], [6.354, 1.056, -13.431], [6.659, 7.579, -13.407], [0.444, 5.474, -13.185], [3.89, 3.19, -13.184], [3.796, 9.629, -13.192], [0.546, 12.032, -13.191], [1.151, 9.189, -12.452], [3.174, 12.508, -12.436], [1.212, 2.713, -12.21], [3.118, 6.009, -12.184], [6.495, 10.835, -12.027], [7.431, 2.187, -11.298], [5.562, 6.495, -11.261], [2.164, 4.346, -10.172], [6.746, 12.872, -10.053], [6.266, 8.815, -10.038], [6.508, 4.335, -10.028], [1.993, 9.406, -9.854], [2.345, 12.283, -9.843], [4.3, 4.182, -8.537], [0.034, 4.488, -8.531], [8.476, 8.774, -8.454], [4.541, 12.911, -8.453], [0.108, 12.97, -8.405], [4.226, 8.713, -8.402], [4.34, 2.087, -6.924], [4.293, 6.437, -6.983], [4.362, 10.825, -6.826], [0.042, 2.234, -6.981], [-0.003, 6.587, -6.924], [-0.026, 10.858, -6.827], [6.504, 10.84, -5.366], [6.504, 2.168, -5.366], [6.504, 6.504, -5.366], [2.168, 10.84, -5.366], [2.168, 2.168, -5.366], [2.168, 6.504, -5.366], [6.504, 13.008, -3.833], [6.504, 4.336, -3.833], [6.504, 8.672, -3.833], [2.168, 13.008, -3.833], [2.168, 4.336, -3.833], [2.168, 8.672, -3.833], [0.0, 8.672, -2.3], [0.0, 0.0, -2.3], [0.0, 4.336, -2.3], [4.336, 8.672, -2.3], [4.336, 0.0, -2.3], [4.336, 4.336, -2.3], [0.0, 10.84, -0.766], [0.0, 2.168, -0.766], [0.0, 6.504, -0.766], [4.336, 10.84, -0.766], [4.336, 2.168, -0.766], [4.336, 6.504, -0.766], [2.168, 6.504, 0.766], [2.168, 10.84, 0.766], [2.168, 2.168, 0.766], [6.504, 6.504, 0.766], [6.504, 10.84, 0.766], [6.504, 2.168, 0.766], [2.168, 8.672, 2.3], [2.168, 13.008, 2.3], [2.168, 4.336, 2.3], [6.504, 8.672, 2.3], [6.504, 13.008, 2.3], [6.504, 4.336, 2.3], [4.336, 4.336, 3.833], [4.336, 8.672, 3.833], [4.336, 0.0, 3.833], [0.0, 4.336, 3.833], [0.0, 8.672, 3.833], [0.0, 0.0, 3.833], [4.336, 6.504, 5.366], [4.336, 10.84, 5.366], [4.336, 2.168, 5.366], [0.0, 6.504, 5.366], [0.0, 10.84, 5.366], [0.0, 2.168, 5.366], [6.552, 2.177, 6.922], [6.457, 6.593, 6.869], [6.527, 10.744, 6.919], [2.154, 2.196, 7.004], [2.182, 6.505, 6.904], [2.155, 10.772, 6.848], [6.984, 12.947, 8.372], [6.596, 4.434, 8.386], [2.025, 8.666, 8.461], [6.149, 8.659, 8.536], [2.102, 12.836, 8.465], [2.057, 4.443, 8.574], [4.573, 0.004, 9.357], [4.38, 4.533, 9.822], [8.403, 8.03, 9.798], [8.572, 5.392, 10.003], [3.927, 9.185, 10.343], [2.193, 11.52, 10.958], [4.814, 2.133, 10.959], [7.798, 12.911, 11.024], [8.097, 9.891, 11.902], [2.052, 1.507, 11.874], [5.121, 12.052, 11.918], [8.027, 3.56, 11.972], [5.134, 5.861, 11.995], [2.227, 7.635, 12.013], [3.57, 9.959, 12.974], [6.531, 1.373, 13.03], [0.745, 12.199, 13.038], [6.578, 7.894, 13.125], [3.737, 3.574, 13.109], [0.73, 5.662, 13.173], [6.605, 11.018, 14.052], [3.674, 0.275, 14.044], [0.833, 8.894, 14.142], [6.581, 4.608, 14.134], [0.835, 2.486, 14.139], [3.689, 6.739, 14.215], [5.017, 8.879, 14.818], [7.921, 0.178, 14.805], [2.148, 11.029, 14.803], [2.178, 4.531, 14.878], [5.045, 2.348, 14.854], [7.921, 6.701, 14.89], [4.429, 11.172, 15.412], [7.323, 2.477, 15.458], [1.534, 0.318, 15.44], [7.313, 8.987, 15.476], [1.528, 6.814, 15.523], [4.447, 4.646, 15.513], [0.029, 11.101, 16.257], [5.801, 0.256, 16.251], [2.91, 2.42, 16.277], [2.913, 8.944, 16.285], [0.022, 4.592, 16.288], [5.798, 6.78, 16.287], [0.026, 1.333, 17.289], [0.02, 7.856, 17.321], [5.822, 3.502, 17.31], [2.914, 12.184, 17.274], [5.792, 10.031, 17.279], [2.917, 5.672, 17.328], [7.322, 12.251, 18.091], [7.325, 5.744, 18.12], [4.438, 1.404, 18.102], [1.54, 10.092, 18.107], [4.433, 7.922, 18.116], [1.546, 3.569, 18.115], [7.94, 3.426, 18.706], [7.927, 9.947, 18.695], [5.048, 5.602, 18.711], [2.155, 1.257, 18.695], [5.039, 12.107, 18.691], [2.152, 7.776, 18.704], [6.564, 1.323, 19.51], [6.561, 7.839, 19.513], [3.675, 3.488, 19.516], [0.778, 12.174, 19.511], [3.666, 10.008, 19.51], [0.786, 5.663, 19.516], [0.787, 2.407, 20.534], [0.776, 8.92, 20.528], [6.565, 4.577, 20.533], [3.673, 0.244, 20.53], [6.558, 11.092, 20.527], [3.671, 6.751, 20.534], [7.934, 0.185, 21.343], [7.934, 6.687, 21.338], [5.047, 2.344, 21.344], [2.148, 11.021, 21.349], [5.042, 8.859, 21.339], [2.154, 4.512, 21.348], [7.329, 2.492, 21.939], [7.324, 9.0, 21.931], [4.437, 4.658, 21.932], [1.544, 0.325, 21.94], [4.433, 11.167, 21.933], [1.541, 6.83, 21.931], [5.81, 0.257, 22.75], [5.805, 6.764, 22.73], [2.924, 2.421, 22.749], [0.01, 11.113, 22.739], [2.915, 8.92, 22.737], [0.021, 4.598, 22.74]]}}, {"contact_face": "(011)", "contact_strains_percent": [-0.6, -5.8], "area_angstrom2": 37.6, "formula": "Ga16Sb16Si16Ti20", "electron_barrier_eV": 0.29, "hole_barrier_eV": 0.25, "interface_energy_J_per_m2": 1.02, "rough_electron_barriers_at_the_semiconductors_upper_and_lower_faces_from_the_field_in_its_middle_eV": [0.4, 0.17], "k_mesh": [4, 4, 1], "largest_force_eV_per_angstrom": 0.023, "relaxation_settled": true, "thickest_mixed_layer_angstrom": 0.0, "contact_atoms": 36, "contact_atoms_over_3.6_angstrom_from_the_semiconductors": 25, "structure_from_the_learned_potential": {"lattice_angstrom": [[4.336, 4.336, 0.0], [-4.336, 4.336, 0.0], [-1.401, -1.254, 37.383]], "species": ["Ti", "Ti", "Si", "Si", "Si", "Si", "Ti", "Ti", "Ti", "Ti", "Ga", "Sb", "Sb", "Ga", "Ga", "Sb", "Sb", "Ga", "Ga", "Sb", "Sb", "Ga", "Ga", "Sb", "Sb", "Ga", "Ga", "Sb", "Sb", "Ga", "Ga", "Sb", "Sb", "Ga", "Ga", "Sb", "Sb", "Ga", "Sb", "Sb", "Ga", "Ga", "Ti", "Ti", "Ti", "Ti", "Si", "Si", "Si", "Si", "Ti", "Ti", "Ti", "Ti", "Si", "Si", "Si", "Si", "Ti", "Ti", "Ti", "Ti", "Si", "Si", "Si", "Si", "Ti", "Ti"], "cartesian_positions_angstrom": [[2.801, 3.185, -14.861], [-3.006, 4.694, -14.856], [-1.035, 1.211, -14.071], [-0.656, 5.168, -14.053], [0.518, 7.098, -13.351], [0.836, 2.361, -13.308], [1.396, 4.691, -12.706], [-1.49, 3.244, -12.668], [-1.507, 6.263, -11.938], [-0.068, 0.355, -11.891], [0.917, 6.442, -10.858], [-2.088, 4.328, -10.02], [2.138, 3.901, -10.016], [-0.026, 0.078, -8.534], [0.034, 4.326, -8.351], [-0.008, 2.148, -6.875], [0.01, 6.567, -6.943], [-2.168, 2.168, -5.366], [2.168, 2.168, -5.366], [-2.168, 4.336, -3.833], [2.168, 4.336, -3.833], [0.0, 0.0, -2.3], [0.0, 4.336, -2.3], [0.0, 2.168, -0.766], [0.0, 6.504, -0.766], [-2.168, 2.168, 0.766], [2.168, 2.168, 0.766], [-2.168, 4.336, 2.3], [2.168, 4.336, 2.3], [0.0, 0.0, 3.833], [0.0, 4.336, 3.833], [0.0, 2.168, 5.366], [0.0, 6.504, 5.366], [-2.164, 2.179, 6.933], [2.165, 2.187, 6.906], [-2.514, 4.367, 8.435], [2.452, 4.32, 8.452], [-0.043, 4.372, 9.264], [0.045, 2.217, 10.983], [0.22, 6.489, 10.997], [2.361, 3.948, 11.307], [-2.457, 4.304, 11.355], [-0.251, 4.451, 12.865], [2.421, 6.089, 12.883], [1.183, 1.699, 13.515], [-0.34, 7.533, 13.534], [-2.349, 3.714, 14.285], [1.683, 4.016, 14.308], [-0.745, 0.883, 14.965], [-1.139, 5.604, 14.964], [-0.295, 3.229, 15.778], [1.213, 6.072, 15.781], [-3.128, 4.725, 16.514], [2.708, 3.223, 16.515], [-0.771, 5.185, 17.318], [-1.171, 1.244, 17.322], [0.393, 7.133, 17.982], [0.777, 2.413, 17.98], [-1.594, 3.27, 18.795], [1.25, 4.762, 18.8], [-1.6, 6.242, 19.502], [-0.108, 0.418, 19.508], [0.753, 6.719, 20.325], [0.359, 2.772, 20.324], [-2.418, 4.328, 20.982], [2.314, 3.928, 20.978], [-0.066, 4.801, 21.8], [-1.557, 1.947, 21.805]]}, "structure_relaxed_in_r2scan": {"lattice_angstrom": [[4.336, 4.336, 0.0], [-4.336, 4.336, 0.0], [-1.397, -1.276, 37.412]], "species": ["Ti", "Ti", "Si", "Si", "Si", "Si", "Ti", "Ti", "Ti", "Ti", "Ga", "Sb", "Sb", "Ga", "Ga", "Sb", "Sb", "Ga", "Ga", "Sb", "Sb", "Ga", "Ga", "Sb", "Sb", "Ga", "Ga", "Sb", "Sb", "Ga", "Ga", "Sb", "Sb", "Ga", "Ga", "Sb", "Sb", "Ga", "Sb", "Sb", "Ga", "Ga", "Ti", "Ti", "Ti", "Ti", "Si", "Si", "Si", "Si", "Ti", "Ti", "Ti", "Ti", "Si", "Si", "Si", "Si", "Ti", "Ti", "Ti", "Ti", "Si", "Si", "Si", "Si", "Ti", "Ti"], "cartesian_positions_angstrom": [[2.775, 3.202, -14.842], [-3.005, 4.681, -14.827], [-1.05, 1.222, -14.087], [-0.661, 5.15, -14.032], [0.503, 7.091, -13.36], [0.818, 2.371, -13.333], [1.419, 4.697, -12.691], [-1.516, 3.25, -12.62], [-1.524, 6.309, -11.926], [-0.129, 0.347, -11.911], [0.923, 6.439, -10.851], [-2.114, 4.372, -10.021], [2.181, 3.89, -9.991], [-0.01, 0.064, -8.478], [0.053, 4.334, -8.379], [-0.006, 2.169, -6.873], [0.01, 6.551, -6.924], [-2.168, 2.168, -5.366], [2.168, 2.168, -5.366], [-2.168, 4.336, -3.833], [2.168, 4.336, -3.833], [0.0, 0.0, -2.3], [0.0, 4.336, -2.3], [0.0, 2.168, -0.766], [0.0, 6.504, -0.766], [-2.168, 2.168, 0.766], [2.168, 2.168, 0.766], [-2.168, 4.336, 2.3], [2.168, 4.336, 2.3], [0.0, 0.0, 3.833], [0.0, 4.336, 3.833], [0.0, 2.168, 5.366], [0.0, 6.504, 5.366], [-2.164, 2.185, 6.914], [2.162, 2.185, 6.881], [-2.522, 4.372, 8.423], [2.467, 4.323, 8.42], [-0.031, 4.399, 9.149], [0.004, 2.287, 10.965], [0.178, 6.422, 11.02], [2.405, 4.018, 11.22], [-2.439, 4.309, 11.255], [-0.262, 4.436, 12.937], [2.431, 6.06, 12.937], [1.171, 1.681, 13.455], [-0.297, 7.54, 13.524], [-2.331, 3.706, 14.325], [1.706, 3.988, 14.34], [-0.723, 0.883, 14.996], [-1.138, 5.625, 14.989], [-0.262, 3.222, 15.79], [1.209, 6.079, 15.784], [-3.114, 4.704, 16.541], [2.702, 3.232, 16.556], [-0.759, 5.176, 17.34], [-1.171, 1.25, 17.346], [0.405, 7.126, 18.013], [0.783, 2.412, 18.008], [-1.599, 3.289, 18.823], [1.275, 4.745, 18.829], [-1.588, 6.208, 19.526], [-0.124, 0.423, 19.532], [0.747, 6.704, 20.36], [0.358, 2.758, 20.351], [-2.429, 4.321, 21.024], [2.323, 3.904, 21.002], [-0.08, 4.798, 21.838], [-1.541, 1.923, 21.824]]}}, {"contact_face": "(001)", "contact_strains_percent": [5.4, -5.6], "area_angstrom2": 94.0, "formula": "Ga40Sb41Si42Ti46", "electron_barrier_eV": 0.31, "hole_barrier_eV": 0.23, "interface_energy_J_per_m2": 1.52, "rough_electron_barriers_at_the_semiconductors_upper_and_lower_faces_from_the_field_in_its_middle_eV": [0.56, 0.06], "k_mesh": [4, 4, 1], "largest_force_eV_per_angstrom": 0.074, "relaxation_settled": true, "thickest_mixed_layer_angstrom": 0.6, "contact_atoms": 88, "contact_atoms_over_3.6_angstrom_from_the_semiconductors": 59, "structure_from_the_learned_potential": {"lattice_angstrom": [[4.336, 8.672, 0.0], [-8.672, 4.336, 0.0], [-2.81, -1.067, 38.815]], "species": ["Si", "Si", "Si", "Si", "Ti", "Ti", "Ti", "Ti", "Ti", "Ti", "Ti", "Ti", "Si", "Si", "Si", "Si", "Ti", "Si", "Si", "Si", "Ti", "Ti", "Ti", "Si", "Ti", "Ga", "Ga", "Ga", "Ga", "Ga", "Sb", "Sb", "Sb", "Sb", "Sb", "Ga", "Ga", "Ga", "Ga", "Ga", "Sb", "Sb", "Sb", "Sb", "Sb", "Ga", "Ga", "Ga", "Ga", "Ga", "Sb", "Sb", "Sb", "Sb", "Sb", "Ga", "Ga", "Ga", "Ga", "Ga", "Sb", "Sb", "Sb", "Sb", "Sb", "Ga", "Ga", "Ga", "Ga", "Ga", "Sb", "Sb", "Sb", "Sb", "Sb", "Ga", "Ga", "Ga", "Ga", "Ga", "Sb", "Sb", "Sb", "Sb", "Sb", "Ga", "Ga", "Ga", "Ga", "Ga", "Sb", "Sb", "Sb", "Sb", "Sb", "Ga", "Ga", "Ga", "Ga", "Ga", "Sb", "Sb", "Sb", "Sb", "Sb", "Ti", "Sb", "Si", "Si", "Ti", "Ti", "Ti", "Ti", "Ti", "Ti", "Si", "Ti", "Si", "Si", "Ti", "Si", "Si", "Si", "Si", "Si", "Ti", "Ti", "Ti", "Ti", "Ti", "Ti", "Ti", "Ti", "Si", "Si", "Si", "Si", "Si", "Si", "Si", "Si", "Ti", "Ti", "Ti", "Ti", "Ti", "Ti", "Ti", "Ti", "Si", "Si", "Si", "Si", "Si", "Si", "Si", "Si", "Ti", "Ti", "Ti", "Ti", "Ti", "Ti", "Ti", "Ti", "Si", "Si", "Si", "Si"], "cartesian_positions_angstrom": [[-0.459, 2.974, -15.844], [-5.793, 8.418, -15.784], [-3.606, 1.886, -15.777], [-2.547, 9.486, -15.718], [-6.854, 6.08, -15.721], [-3.578, 7.147, -15.697], [2.92, 9.265, -15.686], [-0.316, 8.205, -15.627], [-4.441, 4.313, -14.486], [-3.284, 11.857, -14.434], [-1.257, 5.401, -14.397], [2.038, 6.439, -14.389], [0.991, 4.106, -14.377], [-4.412, 9.547, -14.209], [-1.028, 10.577, -14.203], [-2.238, 3.059, -14.196], [-0.052, 1.984, -13.433], [-6.48, 5.142, -13.297], [3.341, 8.318, -13.286], [-3.441, 6.264, -13.257], [1.149, 9.569, -13.228], [-5.614, 7.514, -13.234], [-2.302, 8.584, -13.165], [-0.051, 7.295, -13.153], [0.467, 4.716, -12.024], [-2.529, 11.242, -11.978], [1.972, 6.894, -11.696], [-1.686, 6.372, -11.529], [-1.63, 2.365, -11.459], [-7.388, 6.297, -11.194], [-2.113, 8.812, -10.259], [-6.337, 8.544, -10.114], [2.111, 8.829, -9.93], [-6.562, 4.194, -9.857], [-2.121, 4.398, -9.852], [-4.176, 8.662, -8.546], [-0.071, 8.721, -8.497], [0.126, 4.343, -8.432], [4.28, 8.601, -8.366], [-4.375, 4.364, -8.37], [-0.007, 10.839, -6.9], [-4.328, 6.554, -6.917], [-4.354, 10.762, -6.903], [0.012, 2.155, -6.911], [0.01, 6.544, -6.938], [2.168, 6.504, -5.366], [-2.168, 2.168, -5.366], [-2.168, 6.504, -5.366], [-2.168, 10.84, -5.366], [-6.504, 6.504, -5.366], [2.168, 8.672, -3.833], [-2.168, 4.336, -3.833], [-2.168, 8.672, -3.833], [-6.504, 4.336, -3.833], [-6.504, 8.672, -3.833], [-4.336, 8.672, -2.3], [0.0, 0.0, -2.3], [0.0, 4.336, -2.3], [0.0, 8.672, -2.3], [-4.336, 4.336, -2.3], [-4.336, 10.84, -0.766], [0.0, 2.168, -0.766], [0.0, 6.504, -0.766], [0.0, 10.84, -0.766], [-4.336, 6.504, -0.766], [-2.168, 6.504, 0.766], [-2.168, 10.84, 0.766], [-6.504, 6.504, 0.766], [2.168, 6.504, 0.766], [-2.168, 2.168, 0.766], [-2.168, 8.672, 2.3], [-6.504, 4.336, 2.3], [-6.504, 8.672, 2.3], [2.168, 8.672, 2.3], [-2.168, 4.336, 2.3], [0.0, 4.336, 3.833], [0.0, 8.672, 3.833], [-4.336, 4.336, 3.833], [-4.336, 8.672, 3.833], [0.0, 0.0, 3.833], [0.0, 6.504, 5.366], [0.0, 10.84, 5.366], [-4.336, 6.504, 5.366], [-4.336, 10.84, 5.366], [0.0, 2.168, 5.366], [-6.483, 6.622, 6.929], [2.19, 6.507, 6.999], [-2.157, 2.067, 6.837], [-2.179, 6.606, 6.932], [-2.205, 10.71, 6.871], [-6.34, 4.301, 8.169], [-2.347, 4.274, 8.24], [2.034, 8.702, 8.514], [-2.25, 8.692, 8.615], [-6.359, 8.712, 8.729], [0.134, 0.303, 9.504], [-0.252, 4.421, 9.684], [-4.378, 3.31, 9.769], [-0.151, 9.338, 10.299], [-4.189, 8.149, 10.622], [0.127, 2.262, 11.299], [-4.524, 5.273, 11.611], [-1.105, 6.237, 11.673], [2.414, 7.27, 11.739], [-2.994, 12.223, 11.787], [1.241, 4.853, 11.85], [-3.095, 2.179, 12.602], [-2.169, 9.651, 12.878], [-5.407, 8.468, 13.032], [0.097, 8.317, 13.062], [-3.187, 7.245, 13.108], [-6.542, 6.124, 13.201], [-0.897, 0.59, 13.276], [-0.768, 5.506, 14.369], [-3.93, 4.307, 14.371], [1.281, 4.013, 14.359], [2.49, 6.353, 14.442], [-0.662, 10.614, 14.46], [-1.567, 3.083, 14.484], [-2.91, 11.849, 14.493], [-3.91, 9.516, 14.504], [0.416, 7.427, 15.465], [-2.887, 6.337, 15.483], [-6.081, 5.178, 15.502], [3.645, 8.388, 15.572], [1.473, 9.762, 15.589], [-5.148, 7.556, 15.608], [-1.811, 8.635, 15.617], [0.357, 2.032, 15.685], [1.186, 4.956, 16.834], [-2.063, 3.91, 16.879], [-4.233, 10.387, 16.902], [-5.29, 2.803, 16.877], [-1.029, 6.262, 16.957], [-4.275, 5.161, 16.988], [2.193, 7.294, 17.023], [-7.514, 4.057, 17.024], [0.05, 2.984, 18.021], [-3.188, 1.897, 17.997], [-5.372, 8.404, 18.022], [-2.117, 9.49, 18.016], [-6.389, 6.07, 18.13], [-0.972, 0.634, 18.132], [-3.141, 7.153, 18.125], [0.103, 8.241, 18.125], [-0.75, 5.378, 19.367], [-3.992, 4.294, 19.378], [2.512, 6.442, 19.399], [-2.901, 11.869, 19.394], [1.478, 4.118, 19.502], [-1.775, 3.035, 19.494], [-3.935, 9.536, 19.517], [-0.678, 10.622, 19.491], [-6.098, 5.215, 20.51], [3.647, 8.449, 20.501], [-2.855, 6.292, 20.52], [0.398, 7.359, 20.512], [0.336, 2.126, 20.634], [1.426, 9.698, 20.609], [-5.08, 7.557, 20.663], [-1.82, 8.622, 20.633], [1.215, 4.981, 21.895], [-2.064, 3.894, 21.877], [-4.207, 10.396, 21.924], [-5.348, 2.835, 21.866], [-1.027, 6.218, 22.004], [-4.28, 5.159, 22.008], [2.23, 7.316, 21.994], [-7.548, 4.095, 21.974]]}, "structure_relaxed_in_r2scan": {"lattice_angstrom": [[4.336, 8.672, 0.0], [-8.672, 4.336, 0.0], [-2.809, -1.109, 38.821]], "species": ["Si", "Si", "Si", "Si", "Ti", "Ti", "Ti", "Ti", "Ti", "Ti", "Ti", "Ti", "Si", "Si", "Si", "Si", "Ti", "Si", "Si", "Si", "Ti", "Ti", "Ti", "Si", "Ti", "Ga", "Ga", "Ga", "Ga", "Ga", "Sb", "Sb", "Sb", "Sb", "Sb", "Ga", "Ga", "Ga", "Ga", "Ga", "Sb", "Sb", "Sb", "Sb", "Sb", "Ga", "Ga", "Ga", "Ga", "Ga", "Sb", "Sb", "Sb", "Sb", "Sb", "Ga", "Ga", "Ga", "Ga", "Ga", "Sb", "Sb", "Sb", "Sb", "Sb", "Ga", "Ga", "Ga", "Ga", "Ga", "Sb", "Sb", "Sb", "Sb", "Sb", "Ga", "Ga", "Ga", "Ga", "Ga", "Sb", "Sb", "Sb", "Sb", "Sb", "Ga", "Ga", "Ga", "Ga", "Ga", "Sb", "Sb", "Sb", "Sb", "Sb", "Ga", "Ga", "Ga", "Ga", "Ga", "Sb", "Sb", "Sb", "Sb", "Sb", "Ti", "Sb", "Si", "Si", "Ti", "Ti", "Ti", "Ti", "Ti", "Ti", "Si", "Ti", "Si", "Si", "Ti", "Si", "Si", "Si", "Si", "Si", "Ti", "Ti", "Ti", "Ti", "Ti", "Ti", "Ti", "Ti", "Si", "Si", "Si", "Si", "Si", "Si", "Si", "Si", "Ti", "Ti", "Ti", "Ti", "Ti", "Ti", "Ti", "Ti", "Si", "Si", "Si", "Si", "Si", "Si", "Si", "Si", "Ti", "Ti", "Ti", "Ti", "Ti", "Ti", "Ti", "Ti", "Si", "Si", "Si", "Si"], "cartesian_positions_angstrom": [[-0.47, 3.025, -15.838], [-5.797, 8.465, -15.798], [-3.603, 1.918, -15.779], [-2.548, 9.508, -15.717], [-6.866, 6.133, -15.722], [-3.598, 7.19, -15.69], [2.922, 9.318, -15.685], [-0.308, 8.223, -15.618], [-4.44, 4.333, -14.513], [-3.268, 11.879, -14.44], [-1.26, 5.434, -14.391], [2.039, 6.48, -14.414], [0.99, 4.156, -14.387], [-4.401, 9.561, -14.194], [-1.021, 10.581, -14.192], [-2.24, 3.088, -14.152], [-0.038, 2.035, -13.445], [-6.488, 5.175, -13.32], [3.368, 8.345, -13.278], [-3.465, 6.282, -13.258], [1.145, 9.559, -13.243], [-5.635, 7.542, -13.254], [-2.299, 8.581, -13.173], [-0.035, 7.314, -13.117], [0.501, 4.742, -12.013], [-2.604, 11.198, -11.962], [1.998, 6.903, -11.721], [-1.713, 6.349, -11.58], [-1.54, 2.256, -11.391], [-7.386, 6.32, -11.205], [-2.11, 8.777, -10.249], [-6.361, 8.564, -10.063], [2.144, 8.779, -9.898], [-6.555, 4.208, -9.879], [-2.108, 4.364, -9.908], [-4.164, 8.632, -8.536], [-0.069, 8.703, -8.492], [0.102, 4.347, -8.429], [4.314, 8.585, -8.336], [-4.357, 4.345, -8.384], [-0.007, 10.827, -6.899], [-4.326, 6.53, -6.912], [-4.346, 10.739, -6.888], [0.011, 2.155, -6.906], [0.003, 6.537, -6.921], [2.168, 6.504, -5.366], [-2.168, 2.168, -5.366], [-2.168, 6.504, -5.366], [-2.168, 10.84, -5.366], [-6.504, 6.504, -5.366], [2.168, 8.672, -3.833], [-2.168, 4.336, -3.833], [-2.168, 8.672, -3.833], [-6.504, 4.336, -3.833], [-6.504, 8.672, -3.833], [-4.336, 8.672, -2.3], [0.0, 0.0, -2.3], [0.0, 4.336, -2.3], [0.0, 8.672, -2.3], [-4.336, 4.336, -2.3], [-4.336, 10.84, -0.766], [0.0, 2.168, -0.766], [0.0, 6.504, -0.766], [0.0, 10.84, -0.766], [-4.336, 6.504, -0.766], [-2.168, 6.504, 0.766], [-2.168, 10.84, 0.766], [-6.504, 6.504, 0.766], [2.168, 6.504, 0.766], [-2.168, 2.168, 0.766], [-2.168, 8.672, 2.3], [-6.504, 4.336, 2.3], [-6.504, 8.672, 2.3], [2.168, 8.672, 2.3], [-2.168, 4.336, 2.3], [0.0, 4.336, 3.833], [0.0, 8.672, 3.833], [-4.336, 4.336, 3.833], [-4.336, 8.672, 3.833], [0.0, 0.0, 3.833], [0.0, 6.504, 5.366], [0.0, 10.84, 5.366], [-4.336, 6.504, 5.366], [-4.336, 10.84, 5.366], [0.0, 2.168, 5.366], [-6.485, 6.636, 6.938], [2.188, 6.502, 6.995], [-2.157, 2.082, 6.833], [-2.175, 6.586, 6.921], [-2.2, 10.726, 6.859], [-6.329, 4.305, 8.179], [-2.355, 4.277, 8.256], [2.005, 8.705, 8.502], [-2.18, 8.688, 8.582], [-6.344, 8.721, 8.738], [0.11, 0.29, 9.463], [-0.239, 4.416, 9.689], [-4.385, 3.255, 9.771], [-0.13, 9.248, 10.35], [-4.079, 8.131, 10.577], [0.175, 2.235, 11.28], [-4.589, 5.226, 11.614], [-1.132, 6.203, 11.678], [2.401, 7.277, 11.727], [-2.965, 12.178, 11.824], [1.202, 4.853, 11.914], [-3.071, 2.195, 12.563], [-2.162, 9.669, 12.901], [-5.427, 8.477, 13.044], [0.088, 8.335, 13.063], [-3.208, 7.259, 13.079], [-6.569, 6.142, 13.219], [-0.897, 0.586, 13.278], [-0.753, 5.511, 14.362], [-3.909, 4.301, 14.382], [1.29, 4.013, 14.387], [2.478, 6.348, 14.448], [-0.644, 10.641, 14.446], [-1.566, 3.08, 14.468], [-2.92, 11.83, 14.536], [-3.935, 9.516, 14.499], [0.41, 7.44, 15.471], [-2.888, 6.352, 15.455], [-6.08, 5.164, 15.507], [3.638, 8.379, 15.581], [1.474, 9.77, 15.586], [-5.156, 7.555, 15.626], [-1.816, 8.663, 15.631], [0.35, 2.022, 15.685], [1.175, 4.971, 16.85], [-2.063, 3.906, 16.884], [-4.243, 10.393, 16.906], [-5.291, 2.812, 16.879], [-1.046, 6.274, 16.954], [-4.269, 5.176, 16.987], [2.185, 7.306, 17.038], [-7.521, 4.063, 17.038], [0.05, 2.983, 18.014], [-3.191, 1.901, 18.0], [-5.381, 8.413, 18.032], [-2.124, 9.5, 18.023], [-6.384, 6.066, 18.149], [-0.974, 0.632, 18.151], [-3.148, 7.161, 18.136], [0.095, 8.241, 18.137], [-0.758, 5.387, 19.374], [-3.994, 4.298, 19.373], [2.507, 6.436, 19.406], [-2.906, 11.87, 19.405], [1.468, 4.114, 19.504], [-1.772, 3.034, 19.492], [-3.938, 9.533, 19.522], [-0.681, 10.621, 19.491], [-6.099, 5.211, 20.516], [3.642, 8.443, 20.508], [-2.865, 6.289, 20.532], [0.4, 7.36, 20.514], [0.334, 2.122, 20.636], [1.423, 9.706, 20.612], [-5.086, 7.558, 20.663], [-1.822, 8.621, 20.628], [1.223, 4.978, 21.9], [-2.068, 3.894, 21.881], [-4.207, 10.384, 21.938], [-5.354, 2.81, 21.876], [-1.026, 6.223, 22.003], [-4.292, 5.152, 22.023], [2.228, 7.319, 22.003], [-7.555, 4.098, 21.978]]}}], "notes_on_the_results": {"notes": ["in cells 1 and 2 the two interfaces together are rich in the semiconductor's anions, as the search could choose among a face's endings and add atoms; a real contact with fewer to draw on could have another barrier", "at electron barriers under 0.20 eV the Fermi level is inside r²SCAN's own conduction band, whose electrons may hold the barrier up", "the search could add or remove atoms at the chemical potentials given, as if from a reservoir, and the interface energy includes what that gained; had the two crystals been their only source, with pure elements left over, the same cells would give 1.79 J/m², or less if those elements reacted in turn", "the calculated gap is 0.2 to 0.4 eV narrower than the measured one"]}, "run_times": ["structure search with the learned potential PET-MAD, 5 runs (68 to 237 atoms): 389 to 2,121 s each on 16 vCPUs (AMD EPYC).", "r²SCAN relaxation in our DFT code, 2 runs (213 to 237 atoms): 161 to 252 s each on 60 vCPUs (AMD EPYC).", "r²SCAN single point in our DFT code (237 atoms): 691 s on 60 vCPUs (AMD EPYC).", "r²SCAN single point in our DFT code, 2 runs (169 to 213 atoms): 140 to 223 s each on 60 vCPUs (AMD EPYC, Intel Xeon).", "r²SCAN relaxation in our DFT code, 2 runs (68 to 169 atoms): 58 to 156 s each on 16 vCPUs (AMD EPYC).", "r²SCAN single point in our DFT code (68 atoms): 58 s on 16 vCPUs (Intel Xeon)."]}